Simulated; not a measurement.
{"formula": "Ni8RhPt2", "space_group": "C2/m", "property": "electric field gradients and quadrupole couplings", "method": {"name": "r²SCAN", "program": "our DFT code", "known_error": "These runs use our DFT code's usual PAW data, as the ground state did."}, "notes": ["The gradients are for atoms at rest. Vzz is the tensor's principal value of largest size. A coupling is the size of eQVzz/h, for the isotope's tabulated quadrupole moment Q (Stone, IAEA, INDC(NDS)-0833, 2021). A site's number counts its element's sites in the structure's order.", "Spin–orbit coupling is left out, which can move the gradients at and beside Pt. In our tests it moved some heavy elements' by next to nothing, and Bi's in Bi₂Se₃ by over half.", "We haven't compared a gradient at Pt with measurement, so the known error doesn't cover it.", "The gradients are those of the magnetic state, whose order, uneven filling of the orbitals or slight distortion can give a site a gradient or an asymmetry that the structure's symmetry forbids. Where it makes a site's atoms differ, the largest is given. An NQR line leaves out the hyperfine field of that order, which would split it.", "The remaining notes are on the crystal's structure and ground state.", "The magnetic orders were compared without spin–orbit coupling, which is strong on Rh, and can change which is lowest.", "r²SCAN can give a metal moments that are too large, or that the real one lacks, and can choose the wrong order."], "caution": "Some of these results are doubtful; see the notes after them.", "values": {"sites": {"Ni1": {"Vzz_1e21_V_per_m2": -1.29, "asymmetry": 0.09, "isotope": "61Ni", "quadrupole_coupling_size_MHz": 5.05, "highest_NQR_line_MHz": 2.53}, "Ni2": {"Vzz_1e21_V_per_m2": -1.16, "asymmetry": 0.22, "isotope": "61Ni", "quadrupole_coupling_size_MHz": 4.53, "highest_NQR_line_MHz": 2.28}, "Ni3": {"Vzz_1e21_V_per_m2": 1.7, "asymmetry": 0.12, "isotope": "61Ni", "quadrupole_coupling_size_MHz": 6.64, "highest_NQR_line_MHz": 3.33}, "Ni4": {"Vzz_1e21_V_per_m2": 1.16, "asymmetry": 0.59, "isotope": "61Ni", "quadrupole_coupling_size_MHz": 4.54, "highest_NQR_line_MHz": 2.4}, "Rh": {"Vzz_1e21_V_per_m2": -0.33, "asymmetry": 0.85}, "Pt": {"Vzz_1e21_V_per_m2": 4.63, "asymmetry": 0.2, "Vzz_axis": "at 42° to its shortest bond (to Ni)"}}}, "structure": {"cell": {"a": 13.017, "b": 3.636, "c": 5.729, "beta": 105.62}, "sites": [["Ni", "4i", 0.0862, 0, 0.4533], ["Ni", "4i", 0.1791, 0, 0.9104], ["Ni", "4i", 0.3656, 0, 0.8243], ["Ni", "4i", 0.4581, 0, 0.2749], ["Rh", "2a", 0, 0, 0], ["Pt", "4i", 0.2767, 0, 0.3554]], "relaxed_in": "r²SCAN", "starting_structure": "a calculated one from the Alexandria database"}, "ground_state": {"method": "r²SCAN", "program": "our DFT code", "energy_above_hull_meV_per_atom": 18, "magnetic_order": "ferromagnetic"}, "notes_on_the_results": {"notes": ["By Löwdin's projections in our DFT code, Pt's d orbitals hold 9.05 electrons, and dxy + dx²−y² − (dxz + dyz)/2 − dz² is −0.01, with z along the axis of Vzz. These counts move charge from anions to cations, so they compare only between sites with like neighbours, and to about 0.03 electron. A positive imbalance makes Vzz more positive, but uneven p orbitals, which aren't counted, often outweigh it.", "The gradient at Pt is what is left of large parts that cancel.", "The gradient at Ni1, Ni2, Ni3 and Ni4 is less sure than the known error says. In our repeats of gradients over 0.3 × 10²¹ V/m² that passed our other checks, our DFT code's and VASP's sizes differed by over a quarter at 17 of 48 sites of Ni, against 4% of the sites of most other elements.", "At Ni1, Ni2, Ni3, Ni4 and Rh, a coarser mesh of k-points may change the gradient by up to a quarter, or by 0.04 × 10²¹ V/m² where it is small.", "Where the asymmetry is near 1, Vzz's sign and axis say little."]}, "run_times": {"this_property": ["Our DFT code, r²SCAN single point with electric field gradients (11 atoms, 1,440 k-points, spin-polarised): 4.2 min on 16 vCPUs (Intel Xeon).", "Our DFT code, r²SCAN single point with electric field gradients on a coarser k-mesh as a check (11 atoms, 768 k-points, spin-polarised): 2.6 min on 16 vCPUs (Intel Xeon).", "Our DFT code, r²SCAN single point (11 atoms, 768 k-points, spin-polarised): 2.3 min on 16 vCPUs (Intel Xeon).", "Together these used 2.4 vCPU-hours."]}}